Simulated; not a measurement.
{"formula": "Cu3Mg(OH)6Cl2", "space_group": "P-3m1", "property": "sound speeds, the Debye temperature, and rough estimates of the thermal conductivity", "method": {"name": "Christoffel's equation for sound, starting from the crystal as relaxed in vdW-DF3-opt2", "program": "VASP 6.6.1", "run_in": "vdW-DF3-opt2", "by_quantity": ["Debye temperature, longitudinal speed of sound, transverse speed of sound: vdW-DF3-opt2, from the elastic constants"], "in_general": "The elastic constants, from strained cells in the ground state's own method, give the speeds and the Debye temperature. Cahill's model gives the conductivity of a glass, and Slack's formula a rough one for the crystal, with no scattering calculated and the anharmonicity guessed from Poisson's ratio. In our test on 51 measured crystals, with r²SCAN's elastic constants, Slack's was typically off by a factor of 2.6, either way. The ground state's own program gives the stresses. Our own scripts fit the elastic constants to them, and apply the published formulas."}, "values": {"longitudinal_sound_speed_of_a_polycrystal_in_km/s": 4.98, "shear_sound_speed_of_a_polycrystal_in_km/s": 2.83, "Debye_mean_of_the_sound_speeds_in_km/s": 3.11, "highest_sound_speed_in_any_direction_in_km/s": 5.58, "lowest_sound_speed_in_any_direction_in_km/s": 2.49, "acoustic_impedance_of_a_polycrystal_in_MRayl": 16.6, "Debye_temperature_from_the_elastic_constants_in_K": 420, "least_lattice_thermal_conductivity_at_300_K_by_Cahill's_model_in_W/(m_K)": 1.07, "lattice_thermal_conductivity_at_300_K_by_Slack's_formula_in_W/(m_K)": 2.2}, "structure": {"cell": {"a": 6.238, "c": 5.726}, "sites": [["Cu", "3e", 0.5, 0, 0], ["Mg", "1a", 0, 0, 0], ["O", "6i", 0.1749, 0.8251, 0.1595], ["H", "6i", 0.2014, 0.7986, 0.3249], ["Cl", "2d", "1/3", "2/3", 0.6203]], "relaxed_in": "vdW-DF3-opt2", "starting_structure": "a measured one from the Crystallography Open Database"}, "notes_on_the_results": {"notes": ["Sound, from the elastic constants by VASP's vdW-DF3-opt2: in a polycrystal 4.98 km/s lengthwise and 2.83 in shear, from a bulk modulus of 47.3 GPa, a shear modulus of 26.7 GPa and a density of 3.34 g/cm³. Its acoustic impedance is 16.6 MRayl.", "The three waves' speeds in km/s are 5.58, 3.19 and 2.49 along a; 4.37, 2.50 and 2.50 along c. Over all directions they range from 2.49 to 5.58.", "Debye temperature: 420 K, from a mean speed of 3.11 km/s, which is over the single crystal's directions and weights the slowest waves most.", "Cahill's model gives 1.07 W/(m K) at 300 K for the conductivity that its lattice would have as a glass, which is roughly the least that it could have.", "Slack's formula gives 2.2 W/(m K) at 300 K, for 18 atoms in the primitive cell and a Grüneisen parameter of 1.56, which is only guessed from Poisson's ratio, 0.26. No scattering of phonons was calculated."]}, "run_times": {"this_calculation": ["The learned potential PET-OMat, finite-difference Hessian to precondition DFT's relaxation, 5 runs (18 atoms): 11 to 13 s each on 4 vCPUs (AMD EPYC), summing to 59 s.", "VASP, vdW-DF3-opt2 relaxation in a fixed cell for the elastic constants, 5 runs (18 atoms, 810 k-points, spin-polarised): from 7.0 min (1 step) to 52 min (3 steps) on 32 vCPUs, summing to 2.8 h.", "VASP, vdW-DF3-opt2 single point for the elastic constants (18 atoms, 810 k-points, spin-polarised): 4.5 min on 32 vCPUs (Intel Xeon).", "Together these used 91 vCPU-hours."]}}